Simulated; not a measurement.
{"formula": "RuCuP", "space_group": "Pmn2_1", "property": "relaxed structure and formation energy", "method": {"name": "r²SCAN", "program": "dft", "known_error": "On compounds other than oxides and halides in our tests, it missed measured formation enthalpies by 0.06 eV per atom and volumes by 1.6% on average. Its competing phases and elements may have used any of our builds. Put on one zero, their energies agreed within 0.13 meV per atom in nine of ten, but about one magnetic run in fifty ended in another state."}, "notes": ["A learned potential took the relaxation's first steps, and DFT finished it. No distortion of lower symmetry was looked for, except any that an order of spins or orbitals brings, so the crystal may be unstable against one.", "The hull is built from a list of measured and predicted phases of these elements, in the same method. Most of those were relaxed by a learned potential and then loosely by DFT, which in a few left the potential's cell as it was.", "In our tests the cohesive energies of 22 transition metals missed by 0.4 eV per atom on average, and a compound carries its elements' errors in proportion.", "The states at the Fermi level are averaged over about 0.1 eV.", "The formation energy is relative to hcp Ru, fcc Cu and black P (measured enthalpies usually start from red P or else from white P, which lies higher).", "Our list of phases has no other structure of this formula, so none was compared."], "values": {"formation_energy_eV_per_atom": -0.377, "energy_above_hull_meV_per_atom": 44, "cohesive_energy_eV_per_atom": 4.9, "band_gap_eV": 0.0, "states_at_fermi_level_per_eV_per_atom": 0.21, "unenhanced_sommerfeld_coefficient_mJ_per_K2_per_mol_of_atoms": 0.48, "density_g_per_cm3": 7.75, "volume_Å3_per_atom": 13.97, "magnetic_order": "none", "dimensions_of_bonding": 3, "is_polar": true, "nearest_neighbours_Å": {"Cu–P": 2.21, "Ru–P": 2.3}, "neighbours": {"Ru": "4 P (1 at 2.30, 2 at 2.31 and 1 at 2.37 Å), 3 Cu (1 at 2.64 and 2 at 2.87 Å) and 4 Ru at 2.85 Å [RuP₄ tetrahedron, angles 103 to 131°]", "Cu": "3 P (1 at 2.21 and 2 at 2.40 Å) and 3 Ru (1 at 2.64 and 2 at 2.87 Å)", "P": "3 Cu (1 at 2.21 and 2 at 2.40 Å) and 4 Ru (1 at 2.30, 2 at 2.31 and 1 at 2.37 Å)"}, "shortest_distances_of_other_pairs_Å": {"Cu–Cu": 2.98}, "lowest_mixture_of_other_formulas": [{"formula": "RuP", "space_group": "Pnma", "share_of_atoms": 0.667, "formation_energy_eV_per_atom": -0.631, "structure_is_from": "the Materials Project"}, {"formula": "Cu", "share_of_atoms": 0.333}], "energy_above_that_mixture_meV_per_atom": 44}, "structure": {"cell": {"a": 3.689, "b": 5.347, "c": 4.248}, "sites": [["Ru", "2a", 0, 0.0402, 0], ["Cu", "2a", 0, 0.5932, 0.266], ["P", "2a", 0, 0.2203, 0.4908]], "relaxed_in": "r²SCAN", "before_relaxation": {"source": "a calculated one from the Alexandria database", "space_group": "Pmn2_1", "cell": {"a": 3.704, "b": 5.397, "c": 4.291}, "sites": [["Ru", "2a", 0, 0.0415, 0], ["Cu", "2a", 0, 0.5901, 0.2615], ["P", "2a", 0, 0.2198, 0.4909]]}}, "notes_on_the_results": {"notes": ["Through its 4 P, Ru shares edges with 4 Ru and 1 Cu, and corners with 4 Ru (Ru–P–Ru 106 to 131°) and 10 Cu. Through its 3 P, Cu shares an edge with 1 Ru, and corners with 10 Ru and 6 Cu (Cu–P–Cu 81 to 100°).", "No lower state came from starting with parallel spins."]}, "run_times": {"relaxation_and_ground_state": ["The learned potential PET-MAD, first guess at the structure, which DFT may not use (6 atoms): 16 s on 4 vCPUs (AMD EPYC).", "r²SCAN single point, 5 runs (6 atoms): from 6 s (400 k-points, light settings) to 14 s (1,080 k-points) on 4 vCPUs (AMD EPYC), summing to 46 s.", "r²SCAN relaxation (6 atoms, 420 k-points, 6 steps): 25 s on 4 vCPUs (AMD EPYC).", "r²SCAN relaxation (6 atoms, 1,080 k-points, 4 steps): 15 s on 16 vCPUs (AMD EPYC).", "r²SCAN single point with band energies (6 atoms, 540 k-points, bands at 415 k-points): 11 s on 16 vCPUs (AMD EPYC).", "Together these used 13 vCPU-minutes."]}}